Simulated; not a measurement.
{"formula": "Y2Pt", "space_group": "Pnma", "property": "electric field gradients and quadrupole couplings", "method": {"name": "r²SCAN", "program": "dft", "known_error": "These runs use's own PAW data, which differ from the ground state's."}, "notes": ["The gradients are for atoms at rest. Vzz is the tensor's principal value of largest size. A site's number counts its element's sites in the structure's order.", "Spin–orbit coupling is left out, which can move the gradients at and beside Pt. In our tests it moved some heavy elements' by next to nothing, and Bi's in Bi₂Se₃ by over half.", "We haven't compared a gradient at Pt with measurement, so the known error doesn't cover it."], "caution": "Some of these results are doubtful; see the notes after them.", "structure": {"cell": {"a": 7.151, "b": 4.802, "c": 8.8}, "sites": [["Y", "4c", 0.0085, 0.25, 0.166], ["Y", "4c", 0.1428, 0.25, 0.5826], ["Pt", "4c", 0.2412, 0.25, 0.9083]], "relaxed_in": "r²SCAN", "starting_structure": "a calculated one from the Materials Project"}, "values": {"sites": {"Y1": {"Vzz_1e21_V_per_m2": 2.07, "asymmetry": 0.56}, "Y2": {"Vzz_1e21_V_per_m2": -3.33, "asymmetry": 0.31}, "Pt": {"Vzz_1e21_V_per_m2": 15.9, "asymmetry": 0.5, "Vzz_axis": "at 25° to its shortest bond (to Y)"}}}, "ground_state": {"method": "r²SCAN", "program": "dft", "energy_above_hull_meV_per_atom": 0, "magnetic_order": "none"}, "notes_on_the_results": {"notes": ["By Löwdin's projections in the DFT code, Pt's d orbitals hold 8.97 electrons, and dxy + dx²−y² − (dxz + dyz)/2 − dz² is −0.01, with z along the axis of Vzz. These counts move charge from anions to cations, so they compare only between sites with like neighbours, and to about 0.03 electron. A positive imbalance makes Vzz more positive, but uneven p orbitals, which aren't counted, often outweigh it.", "The gradient at Pt is what is left of large parts that cancel.", "At Y1 and Y2, a coarser mesh of k-points may change the gradient by up to a quarter, or by 0.04 × 10²¹ V/m² where it is small."]}, "run_times": {"this_property": ["r²SCAN single point with electric field gradients (12 atoms, 660 k-points): 2.6 min on 4 vCPUs (Intel Xeon).", "r²SCAN single point with electric field gradients on a coarser k-mesh as a check (12 atoms, 280 k-points): 56 s on 4 vCPUs (Intel Xeon).", "r²SCAN single point (12 atoms, 280 k-points): 43 s on 4 vCPUs (AMD EPYC).", "Together these used 17 vCPU-minutes."]}}